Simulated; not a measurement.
{"formula": "Ba6AuI3Br2", "space_group": "C2/m", "property": "Mössbauer parameters", "of": {"nucleus": "197Au"}, "method": {"name": "r²SCAN+rVV10", "program": "dft", "known_error": "In our tests on ten salts, and no alloy, its splittings missed the measured ones by 0.4 mm/s on average, and by as much where they were small."}, "notes": ["The parameters are for atoms at rest. They are calculated with harder PAW data than usual. Velocities are for the γ ray of 77.3 keV.", "The hyperfine field rests on the calculated magnetic order, leaves out its orbital and dipolar parts, which can be as large, and isn't given as a value. It has hardly been tested at this nucleus, and may be several times off.", "Spin–orbit coupling is left out, which can move the gradients at and beside Au and I. In our tests it moved some heavy elements' by next to nothing, and Bi's in Bi₂Se₃ by over half.", "The line was fitted to shifts from −1.47 to +2.45 mm/s, so one outside that range may be further off.", "The remaining notes are on the crystal's structure and ground state.", "Without a U, r²SCAN+rVV10 can turn an insulating oxide or halide with moments into a metal.", "r²SCAN+rVV10 can give a metal moments that are too large, or that the real one lacks, and can choose the wrong order."], "caution": "Some of these results are doubtful; see the notes after them.", "values": {"sites": {"Au": {"isomer_shift_mm_per_s": null, "quadrupole_splitting_mm_per_s": null, "contact_hyperfine_field_T": null}}}, "structure": {"cell": {"a": 8.264, "b": 14.233, "c": 8.516, "beta": 108.71}, "sites": [["Ba", "4i", 0.2461, 0, 0.7682], ["Ba", "8j", 0.2358, 0.1615, 0.2246], ["Au", "2a", 0, 0, 0], ["I", "2d", 0, 0.5, 0.5], ["I", "4h", 0, 0.1736, 0.5], ["Br", "4g", 0, 0.3345, 0]], "relaxed_in": "r²SCAN+rVV10", "starting_structure": "a calculated one from the Alexandria database"}, "ground_state": {"method": "r²SCAN+rVV10", "program": "dft", "energy_above_hull_meV_per_atom": 36, "magnetic_order": "antiferromagnetic"}, "notes_on_the_results": {"notes": ["At Au the isomer shift comes out as +7.55 mm/s.", "At Au the quadrupole splitting comes out as 0.60 mm/s in size. That isn't given as a value, since a coarser mesh of k-points changes it by 0.88 mm/s.", "At Au the calculation gives a contact hyperfine field of size 148.3 T.", "The isomer shift is against a source in Pt, from the density at the nucleus by a straight line that is fitted to the measured shifts of 12 sites. It misses those by nearly a fifth of their range, so the shift isn't given as a value."]}, "run_times": {"this_property": ["r²SCAN+rVV10 single point with electric field gradients (24 atoms, 216 k-points, spin-polarised, 800 eV cutoff): 10 min on 32 vCPUs (Intel Xeon).", "r²SCAN+rVV10 single point with electric field gradients (24 atoms, 108 k-points, spin-polarised, 800 eV cutoff): 21 min on 16 vCPUs (Intel Xeon).", "Together these used 11 vCPU-hours."]}}